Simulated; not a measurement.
{"formula": "CsAg5Te3", "space_group": "P4_2/mnm", "property": "each d shell's own U and V, and the gap and moments with them", "method": {"name": "linear response for U and V in r²SCAN, starting from the crystal as relaxed in r²SCAN+rVV10", "program": "dft", "settings": {"element": "Ag"}, "run_in": "r²SCAN+U+V", "as_run": ["Linear response in the DFT code, in r²SCAN, gives this crystal no U. Ag has a full d shell, with every orbital at least 97% filled, and a full shell barely responds to a shift of its levels, so that a U from it would mean nothing."], "in_general": "U, the repulsion within a d shell, and V, that with the ligands' p shells, come from their occupations' response to shifted levels, self-consistently in r²SCAN, on the ground state's structure and magnetic order. A U belongs to its functional and orbitals, here the 2+ ions'. Gaps missed measured ones by 0.4 eV on average in chlorides, bromides and chalcogenides, and 1 in oxides. MnF₂'s is over 3 eV too narrow. The DFT code calculates the states, their responses and each U and V. Our own scripts take means, gaps and orbitals' shares from its outputs, and the middle of any V that it gives only as a range."}, "values": {"mean_U_by_linear_response_in_r²SCAN_in_eV": null, "mean_V_to_the_ligands_by_linear_response_in_r²SCAN_in_eV": null, "band_gap_by_r²SCAN+U+V_in_eV": null, "band_gap_by_r²SCAN+U_with_its_own_U_and_no_V_in_eV": null, "largest_moment_of_an_atom_by_r²SCAN+U+V_in_μB": null}, "structure": {"cell": {"a": 14.619, "c": 4.547}, "sites": [["Cs", "4f", 0.1114, 0.1114, 0], ["Ag", "4g", 0.1802, 0.8198, 0], ["Ag", "8i", 0.0143, 0.3977, 0], ["Ag", "8i", 0.211, 0.415, 0], ["Te", "4f", 0.3998, 0.3998, 0], ["Te", "8i", 0.1765, 0.6146, 0]], "relaxed_in": "r²SCAN+rVV10", "starting_structure": "a measured one from the Crystallography Open Database"}, "notes_on_the_results": {"notes": ["Linear response in the DFT code, in r²SCAN, gives this crystal no U. Ag has a full d shell, with every orbital at least 97% filled, and a full shell barely responds to a shift of its levels, so that a U from it would mean nothing."]}, "run_times": {"this_calculation": ["r²SCAN+U+V ground state (36 atoms, 3 k-points): 23 s on 60 vCPUs (AMD EPYC)."]}}